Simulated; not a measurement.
{"fragment": "(CH3)3CN", "formula": "C4H9N", "face": "TaSi₂(10-12)", "about": "Part of a network of reactions for the thermal atomic layer deposition of TaSi2 on itself. The slab was cut from the crystal at rev-vdW-DF2's lattice (a = 4.800, c = 6.586 Å), and is 7.6 Å thick, with its lowest 52% of atoms held and Si outermost. In rev-vdW-DF2 it had the lowest surface energy of 24 endings of 6 low-index faces that aren't polar, each in its smallest cell, at chemical potentials midway between those of the film's equilibria with its two neighbouring solids. In rev-vdW-DF2's tests of this slab with Cl, CO and an adatom, a finer k-mesh than the energies' moved an energy of adsorption by up to 0.009 eV (0.6%), a wider cell (where the site was the same) by 0.01 eV (0.7%), and more held layers by 0.06 eV (3.8%), where the percentages are of those energies' mean size.", "method": "Plane-wave PAW DFT. rev-vdW-DF2 made the structures and vibrations, from starts that learned potentials proposed, and r²SCAN+rVV10, optB88-vdW and RPBE are single points on those structures. optB88-vdW is close kin to rev-vdW-DF2, so their agreement shows little, and RPBE has no dispersion, so it binds large fragments too weakly. A star marks what is adsorbed. Each fragment is alone in its cell on a clean face, where a film that grows is crowded and rough. Energies are electronic, with no zero-point energy unless they say so. The slab is Ta27Si60, with its lowest 45 atoms held, in a cell of 1.53 nm² by 25 Å, with a dipole correction. Its k-mesh is 2×2 shifted for structures and 3×3 shifted for energies, which are extrapolated from a Gaussian smearing of 0.2 eV. Each energy had a search for lower electronic states. rev-vdW-DF2's also tested for a magnet, and the other methods have spin only where it found one. Free molecules and solids were relaxed in rev-vdW-DF2 too, in cells and meshes of their own, and each method has one cutoff for them and the slab. Atoms count as bonded within 1.22 times the sum of their covalent radii plus 0.1 Å, and hollows of different stacking aren't told apart. Wavenumbers are with the slab held still, so by the reduced mass the stretch of a bond to one of its atoms is too low, by up to about half where that atom is much the lighter.", "search": "The learned potential PET-MAD relaxed 112 starts, which were made by docking it at random sites. It then tried 96 changes to the lowest. Another learned potential relaxed 144 more starts. DFT relaxed 5 of the proposed structures.", "known_errors": ["Against 9 binding energies of H, O and small molecules on Ru, Rh and Ir, derived from measurements, the mean absolute error was 0.33 eV (29% of the mean size) in rev-vdW-DF2, 0.49 (43%) in r²SCAN+rVV10, 0.33 (29%) in optB88-vdW and 0.29 (25%) in RPBE. In rev-vdW-DF2, all of them were too strong. RPBE's error is mostly that of NH₃ and two alkanes, which it binds too weakly or not at all. In rev-vdW-DF2, 7 differences between them of over 0.2 eV (0.61 on average) were 25% off, and 100% had the right sign. So rev-vdW-DF2 missed our pass mark (0.2 eV and 25%, with differences under 50% off and 85% right in sign). Trends between faces are barely tested. No measured case had a halogen, a precursor or a large ligand, or was on Mo or a compound.", "A random 75 early fragments were searched again, about three times as hard and from another seed. In rev-vdW-DF2 that found a state over 0.1 eV lower (3% of a mean formation energy) in 6 of them, by at most 0.8 eV. The larger ones among them had had about 50 to 65 starts on PET-MAD, where later ones have 112."], "first_starts_that_became_something_else_on_PET-MAD": {"CH3C(CH3)NCH3*": 17}, "formation_energy_eV": {"reaction": "4 CH4(g) + NH3(g) → (CH3)3CN* + 5 H2(g)", "rev-vdW-DF2": 1.53, "r²SCAN+rVV10": 1.88, "optB88-vdW": 1.44, "RPBE": 3.5, "range": "2.06 eV, 99% of their mean size (0.44 eV without RPBE)", "signs": "agree"}, "in_rev-vdW-DF2": {"bonded": "N to 1 Si and 2 Ta", "bonds_to_the_slab_Å": {"N14–Si(s)": [1.76], "N14–Ta(s)": [2.23, 2.35]}, "own_bonds_Å": {"C1–C5": 1.53, "C5–C6": 1.52, "C5–C10": 1.53, "C5–N14": 1.53}, "bader_charge_e": -1.3, "bader_charges_e": {"C1": 0.01, "C5": 0.3, "C6": 0.01, "C10": 0.01, "N14": -1.61}, "work_function_eV": {"clean": 4.94, "with_it": 4.5}, "d_band_centre_of_the_bonded_atoms_when_clean_eV": 0.59, "largest_move_of_a_slab_atom_Å": 0.23, "wavenumbers_cm-1": "57 100 112 189 226 227 265 279 306 369 388 482 492 601 763 838 895 907 925 1001 1008 1134 1199 1209 1337 1344 1371 1411 1412 1417 1435 1440 1445 2914 2915 2932 2985 2987 3000 3008 3012 3016", "poses_and_their_eV_above_it_on_the_structures_mesh": [["N to 1 Si and 2 Ta", 0.0], ["N to 1 Si and 2 Ta", 0.06], ["N to 2 Si and 1 Ta", 0.11], ["N to 1 Si and 1 Ta", 0.12]], "structure_Å": "C1 0.00 0.00 2.31; H2 0.00 0.12 3.41; H3 -0.80 0.64 1.90; H4 -0.24 -1.05 2.09; C5 1.37 0.39 1.76; C6 1.66 1.84 2.12; H7 2.61 2.18 1.69; H8 1.74 1.92 3.22; H9 0.86 2.51 1.79; C10 2.44 -0.52 2.39; H11 2.28 -1.57 2.12; H12 2.39 -0.44 3.49; H13 3.44 -0.23 2.07; N14 1.41 0.16 0.24; Ta(s) 0.19 1.14 -1.52; Ta(s) 3.15 0.02 -1.15; Si(s) 0.68 -1.32 -0.38"}, "run_times": ["a search for a fragment's poses with the learned potential PET-MAD (101 atoms): 845 s on 16 vCPUs (AMD EPYC).", "relaxations with a learned potential, and not DFT (101 atoms): 19 s on one shared H100.", "rev-vdW-DF2 relaxation of a slab, 6 runs (87 to 101 atoms): 36 to 404 s each on 16 vCPUs (AMD EPYC).", "rev-vdW-DF2 single point on a slab, with a search for lower electronic states, 3 runs (87 to 101 atoms): 24 to 506 s each on 16 vCPUs (AMD EPYC, Intel Xeon).", "r²SCAN+rVV10 single point on a slab, with a search for lower electronic states, 2 runs (87 to 101 atoms): 135 to 634 s each on 16 vCPUs (AMD EPYC, Intel Xeon).", "optB88-vdW single point on a slab, with a search for lower electronic states, 2 runs (87 to 101 atoms): 43 to 325 s each on 16 vCPUs (AMD EPYC, Intel Xeon).", "RPBE single point on a slab, with a search for lower electronic states, 2 runs (87 to 101 atoms): 48 to 117 s each on 16 vCPUs (AMD EPYC, Intel Xeon).", "rev-vdW-DF2 force constants of an adsorbate by finite differences in the DFT code, 3 runs (101 atoms): 1,138 to 2,976 s each on 16 vCPUs (Intel Xeon)."]}